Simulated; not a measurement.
{"material": "ZrO2 with Lu on 6.25% of the cation sites and compensating vacancies on 1.56% of the O sites, stress-free", "wanted": "its permittivity, stiffness and piezoelectric constants", "series": ["ZrO2 with 2 X on cation sites and 1 anion vacancy, in a cell of 32 formula units, stress-free: the element X changes", "Fluorite oxides with 2 Lu on cation sites and 1 anion vacancy, in a cell of 32 formula units, stress-free: the host changes", "ZrO2 with 2n Lu on cation sites and n anion vacancies, in a cell of 32 formula units, stress-free: the number n changes"], "method": "Plane-wave PAW DFT in our DFT code, at 0 K, in a neutral periodic cell of 32 formula units, Zr30Lu2O63, with a smooth cutoff centred at 570 eV (510 in HSE06). Structures were searched with the learned potential PET-MAD, and relaxed on the forces of r²SCAN+rVV10. The cations are in one fixed quasi-random arrangement. Vacancies and guest anions are on the lowest sites that a search of each stress-free phase found. The search for the tetragonal phase leans against forms in which Hf and Zr lose their eighth bond, so such a form can lie lower. The cell's edges are relaxed and its angles held, but for the monoclinic one. Values in r²SCAN, PBEsol, LDA and HSE06 are each relaxed again in that functional, on its own lattice. Gaps are between the last filled and the first empty level on four k-points that include Γ, after a search for lower electronic states. Optical permittivities and Born charges are by perturbation theory, on k-points that our DFT code refines. The ions' harmonic response, the stiffness and the Berry phases are by finite differences on the k-point (¼, ¼, ¼), and in HSE06 on those four points.", "definitions": "Permittivities are relative and at fixed strain, stiffnesses are at fixed field, and piezoelectric constants are the proper ones. All are those of one domain, with no part from moving walls, hopping defects or a change of phase. Axes 1, 2 and 3 are x, y and z, which lie along or near each cell's a, b and c. In the polar phase a is the long axis, and c points along the polarisation as counted from the fluorite structure. The tetragonal phase has a cell like the fluorite's, and its fourfold axis is that of its largest shift, which is usually a. d33f is along c, with the plane across it clamped. A mean is a third of the trace. The effective polar frequency is that at which one vibration with all the Born charges' strength would give the ions' part of the permittivity. The shifts are means along axis 3, for a field or a strain along it, and linearity is tested only there. Coordinations are Hoppe's effective ones.", "known_errors": ["Mean errors of r²SCAN+rVV10 against measurements at room temperature, with marks that were set beforehand: monoclinic and polar fluorites' static permittivity, 17% on 4 values (mark 25%); bulk yttria-stabilised zirconia's static permittivity, 21% on 4 values (mark 20%) and 44% on 1 change with doping, which misses; doped tetragonal and cubic films' static permittivity, 41% on 6 values (mark 25%), which misses; yttria-stabilised zirconia's optical permittivity, 9% on 1 value (mark 10%).", "For HfO2 and its alloys alone, the sizes were off by these amounts: static permittivity −31 to +145% (8 values).", "For ZrO2 and its alloys alone, the sizes were off by these amounts: static permittivity −11 to +27% (6 values); optical permittivity +9% (1 value).", "Laboratories differ by up to about half on these permittivities. Stiffnesses, piezoelectric constants, strained films and uncompensated vacancies weren't checked against measurements.", "Against denser k-meshes, in one or two doped cells, the semilocal permittivities, stiffnesses and e33 moved by 0.2% at most, and the shears' e by under 2%, but the one k-point splits tetragonal HfO2's two equal principal values by up to 6%.", "In 16 polar cells VASP, along our DFT code's patterns of shifts, differed on average by 2.9% in the ions' part of ε33, 3.7% in e33 and 0.6% in C33.", "In 3 doped hafnias, the standard deviation between two or three quasi-random arrangements was 0 to 2% in the monoclinic phase's mean static permittivity, 1 to 5% in the polar one's, 18 to 39% in the tetragonal one's and 7 to 43% in e33.", "In 5 doped zirconias, the standard deviation between two or three quasi-random arrangements was 0 to 1% in the monoclinic phase's mean static permittivity, 1 to 10% in the polar one's, 2 to 7% in the tetragonal one's and 3 to 32% in e33."], "phases": {"polar orthorhombic (Pca2₁)": {"mean_static_permittivity": {"r²SCAN+rVV10": 24.9, "r²SCAN": 25.6, "PBEsol": 26.1, "LDA": 24.5, "HSE06": 24.7}, "static_permittivity_11_22_33": {"r²SCAN+rVV10": [21.0, 26.1, 27.5], "r²SCAN": [21.5, 27.1, 28.2], "PBEsol": [22.2, 28.0, 28.2], "LDA": [20.9, 26.0, 26.7], "HSE06": [20.7, 26.0, 27.3]}, "mean_optical_permittivity": {"r²SCAN+rVV10": 4.98, "r²SCAN": 4.95, "PBEsol": 5.43, "LDA": 5.41, "HSE06": 4.61}, "e33_C_per_m2": {"r²SCAN+rVV10": -1.43, "r²SCAN": -1.24, "PBEsol": -1.33, "LDA": -1.55, "HSE06": -1.16}, "e31_C_per_m2": {"r²SCAN+rVV10": -1.25, "r²SCAN": -1.5, "PBEsol": -1.17, "LDA": -0.77, "HSE06": -1.58}, "e32_C_per_m2": {"r²SCAN+rVV10": -1.72, "r²SCAN": -1.69, "PBEsol": -1.6, "LDA": -1.56, "HSE06": -1.59}, "e15_C_per_m2": {"r²SCAN+rVV10": -0.17, "r²SCAN": -0.23, "PBEsol": -0.18, "LDA": -0.1, "HSE06": -0.24}, "e24_C_per_m2": {"r²SCAN+rVV10": 0.71, "r²SCAN": 0.71, "PBEsol": 0.76, "LDA": 0.77, "HSE06": 0.63}, "d33_pm_per_V": {"r²SCAN+rVV10": -2.3, "r²SCAN": -1.5, "PBEsol": -2.2, "LDA": -3.2, "HSE06": -1.2}, "d31_pm_per_V": {"r²SCAN+rVV10": -1.4, "r²SCAN": -2.7, "PBEsol": -1.4, "LDA": 0.4, "HSE06": -3.3}, "d32_pm_per_V": {"r²SCAN+rVV10": -3.2, "r²SCAN": -3.0, "PBEsol": -3.1, "LDA": -3.1, "HSE06": -2.6}, "d15_pm_per_V": {"r²SCAN+rVV10": -2.2, "r²SCAN": -3.1, "PBEsol": -2.5, "LDA": -1.2, "HSE06": -3.4}, "d24_pm_per_V": {"r²SCAN+rVV10": 8.7, "r²SCAN": 8.9, "PBEsol": 9.9, "LDA": 9.6, "HSE06": 7.5}, "d33f_pm_per_V": {"r²SCAN+rVV10": -3.84, "r²SCAN": -3.29, "PBEsol": -3.69, "LDA": -4.14, "HSE06": -2.95}, "C11_C22_C33_GPa": {"r²SCAN+rVV10": [362, 377, 373], "r²SCAN": [342, 377, 377], "PBEsol": [351, 365, 361], "LDA": [384, 384, 375], "HSE06": [339, 391, 391]}, "C23_C13_C12_GPa": {"r²SCAN+rVV10": [127, 113, 147], "r²SCAN": [126, 105, 136], "PBEsol": [126, 114, 144], "LDA": [134, 131, 164], "HSE06": [130, 102, 134]}, "C44_C55_C66_GPa": {"r²SCAN+rVV10": [82, 79, 113], "r²SCAN": [80, 74, 108], "PBEsol": [76, 75, 108], "LDA": [80, 82, 116], "HSE06": [83, 72, 109]}, "Hill_bulk_and_shear_moduli_GPa": {"r²SCAN+rVV10": [209, 101], "r²SCAN": [203, 99], "PBEsol": [205, 96], "LDA": [222, 102], "HSE06": [205, 100]}, "gap_eV": {"r²SCAN+rVV10": 3.73, "r²SCAN": 3.81, "PBEsol": 3.34, "LDA": 3.3, "HSE06": 4.93}, "lattice_constants_A": {"r²SCAN+rVV10": [5.274, 5.071, 5.106], "r²SCAN": [5.289, 5.082, 5.119], "PBEsol": [5.261, 5.061, 5.094], "LDA": [5.215, 5.026, 5.054], "HSE06": [5.273, 5.069, 5.106]}, "what_explains_them_in_r²SCAN+rVV10": {"volume_per_cation_site_A3": 34.14, "density_g_per_cm3": 6.224, "by_element": {"Lu": {"coordination": 6.3, "bond_A": 2.219, "bader_charge_e": 2.21, "mean_born_charge_e": 3.87, "shift_against_O_pm_per_MV_per_cm": 1.12, "shift_against_O_pm_per_percent_of_strain": -1.51}, "Zr": {"coordination": 6.7, "bond_A": 2.144, "bader_charge_e": 2.69, "mean_born_charge_e": 5.34, "shift_against_O_pm_per_MV_per_cm": 0.94, "shift_against_O_pm_per_percent_of_strain": -1.08}, "O": {"coordination": 3.4, "bond_A": 2.146, "bader_charge_e": -1.35, "mean_born_charge_e": -2.67}}, "largest_shear_stress_that_the_held_shape_leaves_GPa": 0.5, "anions'_mean_polar_shift_A": 0.271, "vacancies'_and_guest_anions'_sites": [{"what": "anion vacancy", "bonded_sites": ["Lu", "Zr", "Zr"], "nearest_dopant_A": 2.0}], "effective_polar_frequency_per_cm": 301, "ions'_part_of_the_permittivity_33": {"linear": 22.6, "between fields of ±1 MV/cm": 22.6}, "with_the_ions_clamped": {"e33_C_per_m2": 0.61, "C33_GPa": 418}, "ions'_part_of_e33_C_per_m2": {"linear": -2.05, "between strains of ±0.5%": -2.05}}, "second_code": {"method": "VASP 6.6.1, in r²SCAN+rVV10 at 600 eV on a shifted 2×2×2 k-mesh, from its own forces, stresses and Berry phases at our DFT code's structure, with the ions free only along our DFT code's patterns of shifts", "ions'_part_of_the_permittivity_33": {"our DFT code": 22.56, "VASP": 22.38}, "e33_C_per_m2": {"our DFT code": -1.43, "VASP": -1.47}, "C33_GPa": {"our DFT code": 373, "VASP": 373}}}, "tetragonal (P4₂/nmc)": {"mean_static_permittivity": {"r²SCAN+rVV10": 40.9, "r²SCAN": 46.5, "PBEsol": 43.6, "LDA": 36.0, "HSE06": 43.4}, "static_permittivity's_principal_values": {"r²SCAN+rVV10": [20.4, 50.8, 51.5], "r²SCAN": [20.2, 58.0, 61.2], "PBEsol": [22.0, 53.8, 55.0], "LDA": [22.7, 41.7, 43.5], "HSE06": [20.5, 53.7, 55.9]}, "mean_optical_permittivity": {"r²SCAN+rVV10": 5.04, "r²SCAN": 5.01, "PBEsol": 5.51, "LDA": 5.52, "HSE06": 4.68}, "Hill_bulk_and_shear_moduli_GPa": {"r²SCAN+rVV10": [194, 78]}, "gap_eV": {"r²SCAN+rVV10": 4.36, "r²SCAN": 4.41, "PBEsol": 3.81, "LDA": 3.72, "HSE06": 5.64}, "lattice_constants_A": {"r²SCAN+rVV10": [5.177, 5.091, 5.095], "r²SCAN": [5.202, 5.103, 5.107], "PBEsol": [5.157, 5.079, 5.083], "LDA": [5.093, 5.04, 5.045], "HSE06": [5.177, 5.086, 5.091]}, "share_of_Hf_and_Zr_with_eight_bonds_of_those_that_vacancies_allow": {"r²SCAN+rVV10": 0.99, "r²SCAN": 0.99, "PBEsol": 0.99, "LDA": 0.99, "HSE06": 0.99}, "what_explains_them_in_r²SCAN+rVV10": {"volume_per_cation_site_A3": 33.58, "density_g_per_cm3": 6.328, "by_element": {"Lu": {"coordination": 7.6, "bond_A": 2.282, "bader_charge_e": 2.24, "mean_born_charge_e": 3.96, "shift_against_O_pm_per_MV_per_cm": 1.67}, "Zr": {"coordination": 6.8, "bond_A": 2.158, "bader_charge_e": 2.7, "mean_born_charge_e": 5.42, "shift_against_O_pm_per_MV_per_cm": 1.81}, "O": {"coordination": 3.5, "bond_A": 2.165, "bader_charge_e": -1.35, "mean_born_charge_e": -2.71}}, "largest_shear_stress_that_the_held_shape_leaves_GPa": 0.4, "anions'_mean_tetragonal_shift_along_a_b_c_A": [0.22, 0.0, 0.04], "vacancies'_and_guest_anions'_sites": [{"what": "anion vacancy", "bonded_sites": ["Zr", "Zr", "Zr", "Zr"], "nearest_dopant_A": 4.0}], "effective_polar_frequency_per_cm": 227, "ions'_part_of_the_permittivity_33": {"linear": 45.9, "between fields of ±1 MV/cm": 46.0}}}, "monoclinic (P2₁/c)": {"mean_static_permittivity": {"r²SCAN+rVV10": 19.3, "r²SCAN": 19.7, "PBEsol": 20.2, "LDA": 19.0, "HSE06": 19.0}, "static_permittivity's_principal_values": {"r²SCAN+rVV10": [16.0, 20.3, 21.7], "r²SCAN": [16.4, 20.6, 22.1], "PBEsol": [16.8, 21.1, 22.8], "LDA": [15.8, 19.8, 21.5], "HSE06": [16.2, 19.7, 21.1]}, "mean_optical_permittivity": {"r²SCAN+rVV10": 4.81, "r²SCAN": 4.78, "PBEsol": 5.22, "LDA": 5.21, "HSE06": 4.44}, "Hill_bulk_and_shear_moduli_GPa": {"r²SCAN+rVV10": [173, 90]}, "gap_eV": {"r²SCAN+rVV10": 3.91, "r²SCAN": 3.97, "PBEsol": 3.5, "LDA": 3.45, "HSE06": 5.09}, "lattice_constants_A": {"r²SCAN+rVV10": [5.303, 5.146, 5.235], "r²SCAN": [5.337, 5.169, 5.232], "PBEsol": [5.306, 5.144, 5.217], "LDA": [5.253, 5.102, 5.185], "HSE06": [5.331, 5.165, 5.208]}, "what_explains_them_in_r²SCAN+rVV10": {"angles_deg": [90.0, 90.0, 99.2], "volume_per_cation_site_A3": 35.26, "density_g_per_cm3": 6.026, "by_element": {"Lu": {"coordination": 6.3, "bond_A": 2.205, "bader_charge_e": 2.2, "mean_born_charge_e": 3.82, "shift_against_O_pm_per_MV_per_cm": 0.48}, "Zr": {"coordination": 6.6, "bond_A": 2.14, "bader_charge_e": 2.68, "mean_born_charge_e": 5.27, "shift_against_O_pm_per_MV_per_cm": 0.57}, "O": {"coordination": 3.4, "bond_A": 2.144, "bader_charge_e": -1.35, "mean_born_charge_e": -2.63}}, "largest_shear_stress_that_the_held_shape_leaves_GPa": 0.4, "vacancies'_and_guest_anions'_sites": [{"what": "anion vacancy", "bonded_sites": ["Lu", "Zr", "Zr"], "nearest_dopant_A": 2.1}], "effective_polar_frequency_per_cm": 346, "ions'_part_of_the_permittivity_33": {"linear": 15.3, "between fields of ±1 MV/cm": 15.3}}}}, "changes": {"from": "ZrO2, stress-free", "the polar phase's mean static permittivity": {"r²SCAN+rVV10": -0.1, "r²SCAN": -0.2, "PBEsol": -0.3, "LDA": 0.0, "HSE06": -0.1, "methods_agree_on_the_sign": "too close to tell"}, "the polar phase's e33, in C/m²": {"r²SCAN+rVV10": 0.23, "r²SCAN": 0.24, "PBEsol": 0.23, "LDA": 0.23, "HSE06": 0.25, "methods_agree_on_the_sign": "yes"}, "the polar phase's d33 with its plane clamped, in pm/V": {"r²SCAN+rVV10": 0.59, "r²SCAN": 0.61, "PBEsol": 0.6, "LDA": 0.62, "HSE06": 0.61, "methods_agree_on_the_sign": "yes"}, "the tetragonal phase's mean static permittivity": {"r²SCAN+rVV10": -7.8, "r²SCAN": -10.3, "PBEsol": -7.9, "LDA": -4.2, "HSE06": -8.9, "methods_agree_on_the_sign": "yes"}, "the monoclinic phase's mean static permittivity": {"r²SCAN+rVV10": -0.5, "r²SCAN": -0.4, "PBEsol": -0.4, "LDA": -0.5, "HSE06": -0.2, "methods_agree_on_the_sign": "too close to tell"}}, "r²SCAN+rVV10_structure_of_the_polar_phase": {"cell_A": [[10.549, 0.0, 0.0], [0.0, 10.142, 0.0], [0.0, 0.0, 10.211]], "fractional_positions": {"Lu": "0.9864 0.9942 0.9978; 0.7698 0.4799 0.7410", "Zr": "0.9846 0.9910 0.5022; 0.0155 0.7567 0.7517; 0.0171 0.7587 0.2501; 0.9835 0.4918 0.9995; 0.9854 0.4915 0.4976; 0.0160 0.2571 0.7512; 0.0164 0.2590 0.2488; 0.7653 0.9883 0.7482; 0.7677 0.9947 0.2539; 0.7418 0.7678 0.0172; 0.7359 0.7584 0.4991; 0.7656 0.4917 0.2509; 0.7359 0.2579 0.0016; 0.7347 0.2554 0.4974; 0.4849 0.9922 0.9966; 0.4839 0.9947 0.4967; 0.4979 0.7635 0.7405; 0.5137 0.7586 0.2487; 0.4869 0.4907 0.0030; 0.4873 0.4886 0.5034; 0.5160 0.2573 0.7513; 0.5149 0.2589 0.2494; 0.2598 0.9936 0.7499; 0.2651 0.9921 0.2478; 0.2342 0.7579 0.0000; 0.2325 0.7581 0.4985; 0.2669 0.4892 0.7511; 0.2668 0.4918 0.2517; 0.2332 0.2608 0.0036; 0.2341 0.2579 0.4997", "O": "0.8587 0.8514 0.8744; 0.8834 0.8526 0.6256; 0.8671 0.8568 0.3772; 0.8807 0.8544 0.1317; 0.9233 0.5974 0.8260; 0.8220 0.5916 0.5606; 0.9351 0.5897 0.3163; 0.8142 0.5906 0.0681; 0.8722 0.3466 0.8766; 0.8862 0.3518 0.6213; 0.8649 0.3566 0.3737; 0.8845 0.3603 0.1258; 0.9315 0.0868 0.8059; 0.8128 0.0849 0.5661; 0.9337 0.0925 0.3235; 0.8142 0.0953 0.0782; 0.6153 0.8608 0.8734; 0.6296 0.8911 0.6243; 0.6142 0.8918 0.3747; 0.6337 0.9000 0.1260; 0.5811 0.6473 0.5933; 0.6831 0.6609 0.3206; 0.5730 0.6584 0.0702; 0.6167 0.3941 0.8749; 0.6307 0.3831 0.6198; 0.6159 0.3947 0.3733; 0.6346 0.3926 0.1255; 0.6791 0.1502 0.8267; 0.5664 0.1553 0.5722; 0.6802 0.1593 0.3215; 0.5635 0.1605 0.0692; 0.3608 0.8579 0.8712; 0.3795 0.8597 0.6192; 0.3640 0.8562 0.3711; 0.3877 0.8571 0.1205; 0.4443 0.5928 0.8258; 0.3260 0.5975 0.5783; 0.4348 0.5933 0.3271; 0.3210 0.5932 0.0749; 0.3676 0.3568 0.8753; 0.3847 0.3562 0.6256; 0.3671 0.3576 0.3765; 0.3834 0.3567 0.1264; 0.4344 0.0857 0.8167; 0.3157 0.0918 0.5700; 0.4332 0.0914 0.3197; 0.3186 0.0896 0.0675; 0.1175 0.8882 0.8703; 0.1330 0.8933 0.6226; 0.1152 0.8941 0.3746; 0.1389 0.8894 0.1267; 0.1841 0.6544 0.8218; 0.0703 0.6567 0.5725; 0.1829 0.6576 0.3234; 0.0661 0.6604 0.0694; 0.1175 0.3953 0.8752; 0.1365 0.3943 0.6253; 0.1168 0.3931 0.3744; 0.1354 0.4004 0.1258; 0.1823 0.1592 0.8240; 0.0675 0.1593 0.5697; 0.1849 0.1598 0.3201; 0.0712 0.1682 0.0747"}}, "run_times": ["one phase's search with PET-MAD, and its r²SCAN+rVV10 relaxations in our DFT code, 6 runs (95 atoms): 567 to 1,970 s each on 4 vCPUs (AMD EPYC).", "r²SCAN+rVV10 relaxations and responses to fields and strains, for 3 phases, in our DFT code (95 atoms): 3,236 s on 16 vCPUs (AMD EPYC).", "the phases relaxed again in r²SCAN, in our DFT code, with steps from PET-MAD (95 atoms): 178 s on 8 vCPUs (AMD EPYC).", "r²SCAN relaxations and responses to fields and strains, for 3 phases, in our DFT code (95 atoms): 1,639 s on 16 vCPUs (AMD EPYC).", "the phases relaxed again in PBEsol, in our DFT code, with steps from PET-MAD (95 atoms): 116 s on 8 vCPUs (AMD EPYC).", "PBEsol relaxations and responses to fields and strains, for 3 phases, in our DFT code (95 atoms): 1,628 s on 16 vCPUs (AMD EPYC).", "the phases relaxed again in LDA, in our DFT code, with steps from PET-MAD (95 atoms): 155 s on 8 vCPUs (AMD EPYC).", "LDA relaxations and responses to fields and strains, for 3 phases, in our DFT code (95 atoms): 1,085 s on 16 vCPUs (AMD EPYC).", "HSE06 relaxations and responses to fields and strains, for 3 phases, in our DFT code (95 atoms): 363 s on one H200."]}